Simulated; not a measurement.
{"formula": "TiFeRuIr", "space_group": "F-43m", "property": "relaxed structure and formation energy", "method": {"name": "r²SCAN", "program": "dft", "known_error": "On magnetic metals in our tests, it missed measured formation enthalpies by 0.08 eV per atom and volumes by 2% on average. Its competing phases and elements may have used any of our builds. Put on one zero, their energies agreed within 0.13 meV per atom in nine of ten, but about one magnetic run in fifty ended in another state."}, "notes": ["A learned potential took the relaxation's first steps, and DFT finished it. No distortion of lower symmetry was looked for, except any that an order of spins or orbitals brings, so the crystal may be unstable against one.", "The values with spin–orbit coupling rest on a further run, with no atom moved and the spins started along c. All the others leave it out.", "The hull is built from a list of measured and predicted phases of these elements, in the same method. Most of those were relaxed by a learned potential and then loosely by DFT, which in a few left the potential's cell as it was.", "In our tests the cohesive energies of 22 transition metals missed by 0.4 eV per atom on average, and a compound carries its elements' errors in proportion.", "The states at the Fermi level are averaged over about 0.1 eV.", "Our list of phases has no other structure of this formula, so none was compared.", "r²SCAN puts the magnetic metals Cr, Fe and Co too low in energy beside many of their compounds, so one that has been made can seem unstable, most of all where that element is among its competing phases. In our tests, the formation energies of CoSb, Co₂P, Zr₂Co, HfCo₂, FeGe, FeSi and Cr₃Si lay about 0.1 to 0.2 eV per atom above measured ones, but those of Pt's alloys with Cr or Fe (CrPt₃, FePt, FePt₃ and Fe₃Pt) lay about as far below.", "The magnetic orders were compared without spin–orbit coupling, which is strong on Ru, and can change which is lowest.", "r²SCAN can give a metal moments that are too large, or that the real one lacks, and can choose the wrong order."], "values": {"formation_energy_eV_per_atom": -0.551, "energy_above_hull_meV_per_atom": 4, "cohesive_energy_eV_per_atom": 6.24, "band_gap_eV": 0.0, "states_at_fermi_level_per_eV_per_atom": 0.22, "unenhanced_sommerfeld_coefficient_mJ_per_K2_per_mol_of_atoms": 0.52, "density_g_per_cm3": 11.78, "volume_Å3_per_atom": 14.0, "magnetic_order": "ferromagnetic", "kind_of_order_is_decided_in_this_method": true, "net_moment_μB_per_formula_unit": 4.77, "formation_energy_with_spin_orbit_eV_per_atom": -0.548, "band_gap_with_spin_orbit_eV": 0.0, "states_at_fermi_level_with_spin_orbit_per_eV_per_atom": 0.23, "dimensions_of_bonding": 3, "is_polar": false, "nearest_neighbours_Å": {"Fe–Ru": 2.63, "Ti–Ir": 2.63, "Ti–Ru": 2.63}, "neighbours": {"Ti": "4 Ru at 2.63 Å, 4 Ir at 2.63 Å and 6 Fe at 3.04 Å", "Fe": "4 Ru at 2.63 Å, 4 Ir at 2.63 Å and 6 Ti at 3.04 Å", "Ru": "4 Fe at 2.63 Å, 4 Ti at 2.63 Å and 6 Ir at 3.04 Å", "Ir": "4 Ti at 2.63 Å, 4 Fe at 2.63 Å and 6 Ru at 3.04 Å"}, "lowest_mixture_of_other_formulas": [{"formula": "TiRu", "space_group": "Pm-3m", "share_of_atoms": 0.389, "formation_energy_eV_per_atom": -0.839, "structure_is_from": "the Materials Project"}, {"formula": "Fe3Ir", "space_group": "P4/mmm", "share_of_atoms": 0.333, "formation_energy_eV_per_atom": -0.164, "structure_is_by_analogy": true}, {"formula": "TiIr3", "space_group": "Pm-3m", "share_of_atoms": 0.222, "formation_energy_eV_per_atom": -0.782, "structure_is_from": "the Materials Project"}, {"formula": "Ru", "share_of_atoms": 0.056}], "energy_above_that_mixture_meV_per_atom": 4}, "structure": {"cell": {"a": 6.073}, "sites": [["Ti", "4a", 0, 0, 0], ["Fe", "4b", 0.5, 0.5, 0.5], ["Ru", "4c", 0.25, 0.25, 0.25], ["Ir", "4d", 0.75, 0.75, 0.75]], "relaxed_in": "r²SCAN", "before_relaxation": {"source": "a calculated one from the Alexandria database", "space_group": "F-43m", "cell": {"a": 6.104}, "sites": [["Ti", "4a", 0, 0, 0], ["Fe", "4b", 0.5, 0.5, 0.5], ["Ru", "4c", 0.25, 0.25, 0.25], ["Ir", "4d", 0.75, 0.75, 0.75]]}}, "notes_on_the_results": {"notes": ["The formation energy is relative to ω-Ti (lower in r²SCAN than its usual form), ferromagnetic bcc Fe, hcp Ru and fcc Ir.", "Its electrons could fill whole bands, but these overlap the next by at least 1.60 eV."]}, "run_times": {"relaxation_and_ground_state": ["The learned potential PET-OMat, first guess at the structure, which DFT may not use (4 atoms): 9 s on 4 vCPUs (AMD EPYC).", "r²SCAN single point, 8 runs: from 5 s (4 atoms, 9×9×9 k-mesh, light settings) to 36 s (8 atoms, 768 k-points, spin-polarised) on 4 vCPUs (Intel Xeon), summing to 1.9 min.", "r²SCAN single point, 2 runs (16 atoms, 256 k-points, spin-polarised, light settings): 16 to 33 s each on 16 vCPUs.", "r²SCAN relaxation (4 atoms, 9×9×9 k-mesh, spin-polarised, 4 steps): 12 s on 4 vCPUs (Intel Xeon).", "r²SCAN relaxation, 3 runs (spin-polarised, 4 steps): from 8 s (8 atoms, 360 k-points) to 27 s (4 atoms, 16×16×16 k-mesh) on 16 vCPUs, summing to 51 s.", "r²SCAN single point with band energies (4 atoms, 16×16×16 k-mesh, bands at 132 k-points, spin-polarised): 23 s on 4 vCPUs (Intel Xeon).", "r²SCAN single point with density of states (4 atoms, 14×14×14 k-mesh, spin-polarised): 20 s on 4 vCPUs (Intel Xeon).", "r²SCAN+SOC single point with density of states (4 atoms, 14×14×14 k-mesh): 21 s on 16 vCPUs (AMD EPYC).", "Together these used 44 vCPU-minutes."]}}